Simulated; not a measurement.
{"formula": "Hf(SO4)2", "space_group": "Pnma", "property": "Seebeck coefficient against doping and temperature", "of": {"carriers": "electrons"}, "method": {"name": "Boltzmann equation at a constant relaxation time, on HSE06's bands with spin–orbit coupling, as our own script fitted them to its levels and r²SCAN's", "program": "The DFT code and BoltzTraP2 26.3.1", "known_error": "In our only tests with gaps over 1 eV in r²SCAN, on three oxides and TiCoSb, whose gaps reach 2.2 eV, it fell short of all 14 measured coefficients, typically by a third. Our checks add no k-points between the lines that a note describes, so a value can occasionally be off by several times what they show, above all where many bands cross near an edge, as in a supercell."}, "notes": ["Each mass is that of one parabolic band with as many electrons and the same conductivity or Seebeck coefficient.", "While one sign of carrier conducts, the coefficient depends on how the relaxation time changes with energy, and not on its length. The second set of values has scattering in proportion to the density of states, which in doped crystals missed measurements by more, nearly always falling short, and sometimes had the wrong sign.", "The highest power factor is sought among the dopings of 10¹⁷ to 10²¹ per cm³ that give the coefficient the carriers' own sign, and leave the Fermi level within 0.5 eV of the gap.", "Doping only moves the Fermi level in the static crystal's bands, which is crude at 10²¹ per cm³. Phonon drag and polarons are left out, and whether the crystal can be so doped or so heated isn't calculated.", "The remaining notes are on the crystal's structure and ground state.", "The gap in r²SCAN is typically 20 to 30% too narrow, by our tests."], "caution": "Some of these results are doubtful; see the notes after them.", "structure": {"cell": {"a": 8.594, "b": 5.447, "c": 10.913}, "sites": [["Hf", "4c", 0.2448, 0.25, 0.1036], ["S", "4c", 0.1467, 0.25, 0.4072], ["S", "4c", 0.4986, 0.25, 0.6554], ["O", "4c", 0.07, 0.25, 0.9677], ["O", "4c", 0.1077, 0.25, 0.746], ["O", "4c", 0.2612, 0.25, 0.307], ["O", "4c", 0.4869, 0.25, 0.1428], ["O", "8d", 0.1057, 0.5327, 0.1621], ["O", "8d", 0.1674, 0.0287, 0.4825]], "relaxed_in": "r²SCAN", "starting_structure": "a calculated one from the Materials Cloud three-dimensional crystals database, as copied in the data set Massive Atomic Diversity"}, "values": {"net_doping_per_cm3": [1e+18, 1e+19, 1e+20, 1e+21], "seebeck_coefficient_microvolt_per_K": {"300 K": [-647, -449, -253, -78], "600 K": [-716, -517, -320, -128], "900 K": [-752, -554, -356, -160]}, "seebeck_coefficient_with_scattering_by_density_of_states_microvolt_per_K": {"300 K": [-614, -416, -222, -65], "600 K": [-686, -488, -291, -100], "900 K": [-722, -524, -325, -128]}, "seebeck_coefficient_by_axis_microvolt_per_K": {"a": {"300 K": [null, null, null, null], "600 K": [-779, -581, -387, -231], "900 K": [-862, -664, -467, -278]}, "b": {"300 K": [-651, -453, -258, -83], "600 K": [-718, -520, -322, -127], "900 K": [-751, -553, -354, -157]}, "c": {"300 K": [-626, -427, -229, -33], "600 K": [-687, -488, -291, -107], "900 K": [-734, -536, -338, -150]}}, "conductivity_over_relaxation_time_1e18_per_ohm_m_s": {"300 K": [0.019, 0.19, 1.9, 16], "600 K": [0.016, 0.16, 1.6, 14], "900 K": [0.013, 0.13, 1.3, 11]}, "conductivity_over_relaxation_time_by_axis_1e18_per_ohm_m_s": {"a": {"300 K": [null, null, null, null], "600 K": [0.00089, 0.0089, 0.088, 0.95], "900 K": [0.0011, 0.011, 0.11, 1.2]}, "b": {"300 K": [0.047, 0.47, 4.6, 43], "600 K": [0.041, 0.41, 4.1, 37], "900 K": [0.033, 0.33, 3.3, 29]}, "c": {"300 K": [0.0086, 0.086, 0.83, 5.0], "600 K": [0.0058, 0.058, 0.56, 4.1], "900 K": [0.0042, 0.042, 0.41, 3.3]}}, "fermi_level_above_the_conduction_band_bottom_eV": {"300 K": [-0.14, -0.08, -0.01, 0.09], "600 K": [-0.32, -0.2, -0.08, 0.07], "900 K": [-0.53, -0.35, -0.17, 0.03]}, "conductivity_mass_in_electron_masses": {"300 K": [1.5, 1.5, 1.5, 1.7], "600 K": [1.8, 1.8, 1.8, 2.0], "900 K": [2.2, 2.2, 2.2, 2.5]}, "seebeck_mass_in_electron_masses": {"300 K": [3.3, 3.3, 3.2, 2.7], "600 K": [2.8, 2.8, 2.8, 2.4], "900 K": [2.5, 2.5, 2.5, 2.2]}, "highest_power_factor_over_relaxation_time_1e10_W_per_m_K2_s": {"300 K": 15, "600 K": 25, "900 K": 30}, "doping_at_that_power_factor_per_cm3": {"300 K": 3e+20, "600 K": 5e+20, "900 K": 7e+20}, "seebeck_coefficient_at_that_power_factor_microvolt_per_K": {"300 K": -163, "600 K": -177, "900 K": -186}, "gap_of_these_bands_eV": 6.22}, "ground_state": {"method": "r²SCAN", "program": "dft", "energy_above_hull_meV_per_atom": 0, "magnetic_order": "none"}, "notes_on_the_results": {"notes": ["The bands are r²SCAN's, corrected by a fit to HSE06's own levels at 36 k-points. Near the edges the fit misses a point that is left out of it by about 1 meV, on average.", "The bands have a gap of 6.22 eV, against a gap of 4.96 eV in r²SCAN with spin–orbit coupling.", "Within 0.3 eV of their bottom, the conduction bands have minima at Γ (one valley), at the zone-boundary point k = (0.5, 0, 0) (one valley, 0.01 eV higher), at Γ (one valley, 0.13 eV higher), at the zone-boundary point k = (0.5, 0, 0.5) (one valley, 0.19 eV higher) and further off at other points. Here k is in the reciprocal axes of the conventional cell. Valleys with a barrier of under 15 meV between them count as one. Where two bands cross, the interpolation can make the crossing look like a valley.", "The sums count the calculated bands' states within 1.2 eV of the band edges, with BoltzTraP2's limit on the Fermi function's argument (fd._FD_XMAX) set to 60. For the second set, our script finds the mean squared velocity at each energy in bins of 0.005 meV, on up to eight randomly shifted k-meshes.", "BoltzTraP2 interpolated the bands from 272 k-points that symmetry leaves distinct, and misses further points near the edges by about 1 meV. The crystal's lattice planes lie up to 10.9 Å apart, so each k-point near a band edge was put on a line of 12 across the zone, at right angles to those planes. As a check, the sums were repeated with lines of half as many, and with a Fourier series that is smoother from one line to the next, each time with other random shifts. That changes the given tables of Seebeck coefficients and conductivities by 4% or less, with a coefficient's size taken as at least 86 μV/K and at most 500. The values along an axis are null wherever it conducts under 2% as well as the best, since the fit's errors of a few meV can exceed the bands' own dispersion along it.", "The values without an axis are for grains of all orientations side by side. It can conduct under 5% as well along a as it does at best, so the coefficient there is of little use."]}, "run_times": {"this_property": ["r²SCAN+SOC single point with band energies, 7 runs (44 atoms, 24 k-points): from 47 s (bands at 6 k-points) to 2.1 min (bands at 29 k-points) on 16 vCPUs (Intel Xeon), summing to 10 min.", "Gaussian-process model of a hybrid's correction to the bands, 3 runs: 1 to 2 s each on 4 vCPUs (Intel Xeon), summing to 4 s.", "HSE06+SOC single point with band energies, 5 runs (44 atoms, 12 k-points, bands at 6 k-points, light settings): 12 to 19 min each on 8 vCPUs (Intel Xeon), summing to 80 min.", "r²SCAN+SOC single point with band energies, 5 runs (44 atoms, 24 k-points, bands at 42 k-points): 88 s to 3.3 min each on 16 vCPUs (Intel Xeon), summing to 13 min.", "BoltzTraP2, band interpolation and Boltzmann transport, 3 runs (44 atoms, 28 bands): from 28 s (194 irreducible k-points) to 36 s (272 irreducible k-points) on 4 vCPUs (AMD EPYC), summing to 93 s.", "BoltzTraP2, band interpolation and search for valleys (44 atoms, 28 bands, 110 irreducible k-points): 3 s on 4 vCPUs (AMD EPYC).", "Together these used 17 vCPU-hours."]}}